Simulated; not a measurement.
{"formula": "FeCmO3", "space_group": "Pnma", "property": "effective masses", "method": {"name": "r²SCAN+U without spin–orbit coupling or phonons, as the bare bands' conductivity masses, averaged over each edge's carriers at 300 K", "program": "The DFT code and BoltzTraP2 26.3.1"}, "notes": ["A carrier's mass is the harmonic mean over directions.", "The distance to the next band is the least at one k-point, among the states within 0.1 eV of the edge.", "The moments are held in their order, which a real crystal may have lost at 300 K. Another order, even of nearly the same energy, can halve or double a heavy mass.", "These masses can depend strongly on the U, and with the same U two codes differed by a quarter in one of our tests. Real carriers in such a crystal may hop as small polarons, which are left out.", "In reality an actinide's 5f bands are much changed by spin–orbit coupling and by correlation, which are left out, so the figures for any edge that is made of them are only a rough guide.", "Coordinates of k are in the reciprocal axes of the conventional cell.", "The remaining notes are on the crystal's structure and ground state.", "Nearly all the compounds of Cm from which the hull is built are copies of like elements' compounds, so a missing competing phase is likelier than usual.", "In our tests on oxides, the gap in r²SCAN with a U missed measured ones by 0.5 eV on average, and was about as often too wide as too narrow.", "With spin–orbit coupling a gap in r²SCAN+U is usually too narrow, so it needn't be nearer the real one than the gap without.", "r²SCAN+U can choose the wrong magnetic order, or give one to a crystal that really has none."], "caution": "Some of these results are doubtful; see the notes after them.", "structure": {"cell": {"a": 5.629, "b": 7.763, "c": 5.42}, "sites": [["Fe", "4a", 0, 0, 0], ["Cm", "4c", 0.0571, 0.25, 0.4854], ["O", "4c", 0.4718, 0.25, 0.595], ["O", "8d", 0.2032, 0.55, 0.7023]], "relaxed_in": "r²SCAN+U (U = 2.5 eV on Fe)", "starting_structure": "a guess, made by putting other elements into another crystal's structure, with its cell estimated from like compounds, by learned potentials and a fit to DFT's volumes"}, "values": {"electron_mass_mₑ": 8.6, "electron_masses_by_direction_mₑ": {"along a": 4.3, "along b": 14, "along c": 20}, "electron_density_of_states_mass_mₑ": 7.1, "effective_density_of_conduction_states_at_300_K_per_cm3": 4.7e+20, "conduction_bottom_at": "zone-boundary point k = (0, 0.5, 0.5)", "distance_to_the_next_conduction_band_of_its_spin_eV": 0.0, "hole_mass_mₑ": 5.4, "hole_masses_by_direction_mₑ": {"along b": 4.2, "along c": 5.7, "along a": 7.3}, "hole_density_of_states_mass_mₑ": 10, "effective_density_of_valence_states_at_300_K_per_cm3": 7.9e+20, "valence_top_at": "near k = (0.47, 0.39, 0.14)", "distance_to_the_next_valence_band_of_its_spin_eV": 0.0}, "ground_state": {"method": "r²SCAN+U", "program": "dft", "energy_above_hull_meV_per_atom": 0, "magnetic_order": "antiferromagnetic"}, "notes_on_the_results": {"notes": ["HSE06 puts the valence top at zone-boundary point k = (0, 0.5, 0.5), so the holes' masses may differ from these."], "on_the_method": {"known_error": "We have no test on magnets or on bands as narrow as its electrons' and holes', whose masses depend strongly on the functional and the U, and whose real carriers often hop as small polarons."}}, "run_times": {"this_property": ["r²SCAN+U single point with band energies, 6 runs (20 atoms, 180 k-points, spin-polarised): from 2.2 min (bands at 1 k-point) to 5.6 min (bands at 320 k-points) on 16 vCPUs (Intel Xeon), summing to 24 min.", "BoltzTraP2, band interpolation and Boltzmann transport (20 atoms, 28 bands, 559 irreducible k-points): 21 s on 4 vCPUs (Intel Xeon).", "Together these used 6.3 vCPU-hours."]}}